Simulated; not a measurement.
{"formula": "K2SnF6", "space_group": "P-3m1", "property": "effective masses", "method": {"name": "r²SCAN without spin–orbit coupling or phonons, as the bare bands' conductivity masses, averaged over each edge's carriers at 300 K", "program": "The DFT code and BoltzTraP2 26.3.1", "known_error": "We have no test on bands as narrow as its holes', whose masses depend strongly on the functional, and whose real carriers often hop as small polarons, while in our tests the electrons' masses of 12 semiconductors were 8% off HSE06's."}, "notes": ["A carrier's mass is the harmonic mean over directions.", "The distance to the next band is the least at one k-point, among the states within 0.1 eV of the edge.", "Coordinates of k are in the reciprocal axes of the conventional cell.", "The remaining notes are on the crystal's structure and ground state.", "The gap of a halide in r²SCAN is typically 25 to 35% too narrow, by our tests."], "caution": "The crystal's structure or ground state is in some doubt; see the notes after the results.", "values": {"electron_mass_mₑ": 0.71, "electron_masses_by_direction_mₑ": {"in the ab plane": 0.69, "along c": 0.77}, "electron_density_of_states_mass_mₑ": 0.7, "effective_density_of_conduction_states_at_300_K_per_cm3": 1.5e+19, "conduction_bottom_at": "Γ", "distance_to_the_next_conduction_band_eV": 4.41, "hole_mass_mₑ": 11, "hole_masses_by_direction_mₑ": {"in the ab plane": 12, "along c": 10}, "hole_density_of_states_mass_mₑ": 27, "effective_density_of_valence_states_at_300_K_per_cm3": 3.4e+21, "valence_top_at": "near k = (0, 0.22, 0.32)", "distance_to_the_next_valence_band_eV": 0.0}, "structure": {"cell": {"a": 5.858, "c": 4.615}, "sites": [["K", "2d", "1/3", "2/3", 0.3012], ["Sn", "1a", 0, 0, 0], ["F", "6i", 0.1631, 0.8369, 0.7669]], "relaxed_in": "r²SCAN", "starting_structure": "a calculated one from the Materials Project"}, "ground_state": {"method": "r²SCAN", "program": "dft", "energy_above_hull_meV_per_atom": 0, "magnetic_order": "none"}, "notes_on_the_results": {"notes": ["The valence band comes within 0.02 eV of its top at Γ too.", "The remaining notes are on the crystal's structure and ground state.", "Learned potentials relaxed some other structures of this formula and put them higher, and DFT didn't calculate them, so one may still be lower."]}, "run_times": {"this_property": ["r²SCAN single point with band energies, 3 runs (9 atoms, 80 k-points): from 4 s (bands at 1 k-point) to 9 s (bands at 54 k-points) on 4 vCPUs, summing to 21 s.", "r²SCAN single point with band energies, 3 runs (9 atoms, 80 k-points): from 5 s (bands at 288 k-points) to 9 s (bands at 320 k-points) on 16 vCPUs, summing to 20 s.", "BoltzTraP2, band interpolation and Boltzmann transport (9 atoms, 9 bands, 359 irreducible k-points): 11 s on 4 vCPUs (AMD EPYC).", "Together these used 7.5 vCPU-minutes."]}}